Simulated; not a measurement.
{"formula": "C8H8ClNO2", "space_group": "P2_1", "property": "Bader charges", "method": {"name": "r²SCAN+rVV10, with Bader's analysis of the density", "program": "our DFT code", "known_error": "In our tests on over 100 crystals, our DFT code's and VASP's mean charges of an element differed by 0.01 e in the median, and by about 0.3 e at most, in perchlorates, where our DFT code's match a calculation with all the electrons."}, "notes": ["Sites are numbered by element in the order of the structure's list, and are given only where an element's atoms differ by 0.05 e or more.", "A Bader charge is not an oxidation state: in a salt it's usually smaller, and in an alloy it also counts how the atoms share the space.", "Our own script averages the atoms' charges, and gives any maximum of the density on a bond between two like atoms of a non-metal or metalloid to those atoms.", "The remaining notes are on the crystal's structure and ground state.", "In a crystal of molecules, the gap in r²SCAN+rVV10 was typically 35 to 45% narrower than by G₀W₀ in our tests."], "structure": {"cell": {"a": 3.75, "b": 9.001, "c": 11.632, "beta": 96.7}, "sites": [["C", "2a", 0.006, 0, 0.2068], ["C", "2a", 0.0466, 0.9204, 0.3105], ["C", "2a", 0.1046, 0.9363, 0.1078], ["C", "2a", 0.1748, 0.7772, 0.3135], ["C", "2a", 0.2483, 0.7917, 0.1078], ["C", "2a", 0.2761, 0.7103, 0.2131], ["C", "2a", 0.4131, 0.5582, 0.2184], ["C", "2a", 0.4842, 0.8413, 0.6696], ["H", "2a", 0.0658, 0.997, 0.027], ["H", "2a", 0.1061, 0.611, 0.7964], ["H", "2a", 0.2014, 0.7151, 0.3936], ["H", "2a", 0.1946, 0.8404, 0.6711], ["H", "2a", 0.383, 0.8105, 0.945], ["H", "2a", 0.3868, 0.2722, 0.2605], ["H", "2a", 0.4908, 0.6424, 0.0128], ["H", "2a", 0.4487, 0.3022, 0.4136], ["O", "2a", 0.3827, 0.4908, 0.3195], ["O", "2a", 0.4567, -0.0054, 0.8603], ["N", "2a", 0.3398, 0.7354, 0.0067], ["Cl", "2a", 0.0705, 0.5027, 0.5639]], "relaxed_in": "r²SCAN+rVV10", "starting_structure": "a measured one from the Crystallography Open Database"}, "values": {"mean_charges_e": {"C": 0.33, "H": 0.17, "O": -1.2, "N": -1.28, "Cl": -0.26}, "charges_of_unlike_sites_e": {"C1": 0.0, "C2": 0.06, "C3": -0.01, "C4": 0.02, "C5": 0.52, "C6": 0.01, "C7": 1.58, "C8": 0.43, "H1": 0.08, "H2": 0.06, "H3": 0.09, "H4": 0.06, "H5": 0.47, "H6": 0.04, "H7": 0.46, "H8": 0.07, "O1": -1.15, "O2": -1.25}, "mean_basin_volumes_Å3": {"C": 9.1, "H": 5.5, "O": 15.2, "N": 16.4, "Cl": 29.7}}, "ground_state": {"method": "r²SCAN+rVV10", "program": "our DFT code", "energy_above_hull_meV_per_atom": 255, "magnetic_order": "none"}, "notes_on_the_results": {"notes": ["The remaining notes are on the crystal's structure and ground state.", "Its volume ends 9% smaller than in the measured structure from which it began. The calculation leaves out thermal and zero-point expansion."]}, "run_times": {"this_property": ["Our DFT code, r²SCAN+rVV10 single point with Bader charges (40 atoms, 120 k-points): 36 s on 16 vCPUs (AMD EPYC)."]}}